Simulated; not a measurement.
{"material": "amorphous Be₀.₈Hf₀.₂O₁.₂ on GaN", "family": "amorphous insulators on GaN and silicon carbide", "design": {"channel": "GaN", "host": "Be", "guest": "Hf", "share": 0.2, "nitrogen": 0}, "what": "one periodic stack of amorphous Be₀.₈Hf₀.₂O₁.₂ and GaN(0001), with two interfaces", "formula": "Be52Ga120Hf13H18N120O87", "method": "Quenched from the melt with the learned potential PET-MAD, and partly relaxed in r²SCAN with the channel's inner planes held. The barriers use this stack's line-up, HSE06 edges for the channel, and dielectric-dependent PBE0 edges for the vibrating glass. The channel is two mirrored halves, whose backs are capped with hydrogen and face each other across a gap.", "check_against_measurements": {"summary": "Barriers for holes were compared with 18 photoemission values from three groups, mostly of simple oxides on GaN. A change of insulator within one group's values was 0.63 eV off, against 1.03 eV for predicting no change, but among the metal oxides alone it was hardly better than predicting no change. Barriers for electrons failed the same check (1.6 eV off, no better than no change), and oxynitrides, the interface's own dipole and the other properties are unchecked.", "properties": {"barrier for holes": {"bar": "missed, with an error in a change of 0.63 eV, where 0.5 was allowed and predicting no change gives 1.03", "least_change_taken_as_resolved": "0.65 eV"}}, "failed": {"barrier for electrons": "an error in a change of 1.63 eV, against a bar of 0.50 and 1.60 for predicting no change"}}, "known_limit": "Against 12 measured cases on GaN and SiC, ten of this method's conduction edges were within about 0.8 eV, as often high as low. MgO's was about 3 eV too low, and that of an oxide of Al and Ti 1.5 eV too high. So a change in the barrier for electrons between insulators was no better than predicting none.", "caveats": ["By our own rule, a cell is partly crystallised if its cations' strongest Bragg peak is over half a perfect crystal's. Glassy ones have 0.15 to 0.4 of it, and some lie between.", "The hybrid's gaps of these glasses can miss those of real films by about 2 eV either way. Silica's is 9.9 eV against a measured 8.9 (Afanas'ev and Stesmans, 2000), and MgO's barriers on GaN are 2.3 eV for holes and 0.1 for electrons, against a measured 1.2 and 2.8 (Supardan and colleagues, 2019)."], "quench_ps": 14.4, "partly_crystallised": false, "strongest_bragg_peak_of_the_cations": 0.125, "barriers_ev": {"electrons": 2.732, "holes": 1.528}, "r2scan_gap_at_one_k_point_ev": 2.419, "largest_force_left_ev_angstrom": 0.108, "structure_from_learned_potential": {"lattice_angstrom": [[9.567, 5.524, 0.0], [-9.567, 5.524, 0.0], [0.0, 0.0, 45.223]], "sites_fractional": [["Ga", 0.9993, 0.4996, 0.6167], ["Ga", 0.1729, 0.834, 0.6216], ["Ga", 0.0046, 0.0023, 0.6212], ["Ga", 0.1701, 0.3363, 0.6192], ["Ga", 0.3336, 0.6643, 0.6194], ["Ga", 0.3339, 0.1656, 0.6232], ["Ga", 0.502, 0.5077, 0.6189], ["Ga", 0.6749, 0.8346, 0.6209], ["Ga", 0.5034, 0.9977, 0.6208], ["Ga", 0.6728, 0.3387, 0.6208], ["Ga", 0.8341, 0.6646, 0.6189], ["Ga", 0.8328, 0.1645, 0.6189], ["N", 0.1692, 0.6674, 0.6056], ["N", 0.3385, 0.0027, 0.607], ["N", 0.1708, 0.1687, 0.6071], ["N", 0.3339, 0.501, 0.6047], ["N", 0.5039, 0.83, 0.6067], ["N", 0.5011, 0.3356, 0.6087], ["N", 0.6709, 0.6704, 0.6047], ["N", 0.8384, 0.0013, 0.6058], ["N", 0.6656, 0.1673, 0.6064], ["N", 0.8351, 0.5009, 0.6042], ["N", 0.0053, 0.834, 0.6075], ["N", 0.0002, 0.3302, 0.6054], ["Ga", 0.1675, 0.6676, 0.5626], ["Ga", 0.3341, 0.0007, 0.5637], ["Ga", 0.1674, 0.1667, 0.5635], ["Ga", 0.3333, 0.5003, 0.5622], ["Ga", 0.5009, 0.8329, 0.5633], ["Ga", 0.4998, 0.333, 0.564], ["Ga", 0.6672, 0.6677, 0.5624], ["Ga", 0.834, 0.9998, 0.5629], ["Ga", 0.6661, 0.1667, 0.5631], ["Ga", 0.8331, 0.5, 0.5619], ["Ga", 0.0011, 0.8335, 0.5636], ["Ga", 0.0, 0.3323, 0.5624], ["N", 0.0, 0.5, 0.5488], ["N", 0.1667, 0.8333, 0.5488], ["N", 0.0, 0.0, 0.5488], ["N", 0.1667, 0.3333, 0.5488], ["N", 0.3333, 0.6667, 0.5488], ["N", 0.3333, 0.1667, 0.5488], ["N", 0.5, 0.5, 0.5488], ["N", 0.6667, 0.8333, 0.5488], ["N", 0.5, 0.0, 0.5488], ["N", 0.6667, 0.3333, 0.5488], ["N", 0.8333, 0.6667, 0.5488], ["N", 0.8333, 0.1667, 0.5488], ["Ga", 0.0, 0.5, 0.5056], ["Ga", 0.1667, 0.8333, 0.5056], ["Ga", 0.0, 0.0, 0.5056], ["Ga", 0.1667, 0.3333, 0.5056], ["Ga", 0.3333, 0.6667, 0.5056], ["Ga", 0.3333, 0.1667, 0.5056], ["Ga", 0.5, 0.5, 0.5056], ["Ga", 0.6667, 0.8333, 0.5056], ["Ga", 0.5, 0.0, 0.5056], ["Ga", 0.6667, 0.3333, 0.5056], ["Ga", 0.8333, 0.6667, 0.5056], ["Ga", 0.8333, 0.1667, 0.5056], ["N", 0.1667, 0.6667, 0.4914], ["N", 0.3333, 1.0, 0.4914], ["N", 0.1667, 0.1667, 0.4914], ["N", 0.3333, 0.5, 0.4914], ["N", 0.5, 0.8333, 0.4914], ["N", 0.5, 0.3333, 0.4914], ["N", 0.6667, 0.6667, 0.4914], ["N", 0.8333, 1.0, 0.4914], ["N", 0.6667, 0.1667, 0.4914], ["N", 0.8333, 0.5, 0.4914], ["N", 0.0, 0.8333, 0.4914], ["N", 1.0, 0.3333, 0.4914], ["Ga", 0.1667, 0.6667, 0.4481], ["Ga", 0.3333, 1.0, 0.4481], ["Ga", 0.1667, 0.1667, 0.4481], ["Ga", 0.3333, 0.5, 0.4481], ["Ga", 0.5, 0.8333, 0.4481], ["Ga", 0.5, 0.3333, 0.4481], ["Ga", 0.6667, 0.6667, 0.4481], ["Ga", 0.8333, 1.0, 0.4481], ["Ga", 0.6667, 0.1667, 0.4481], ["Ga", 0.8333, 0.5, 0.4481], ["Ga", 0.0, 0.8333, 0.4481], ["Ga", 1.0, 0.3333, 0.4481], ["N", 0.0, 0.5, 0.434], ["N", 0.1667, 0.8333, 0.434], ["N", 0.0, 0.0, 0.434], ["N", 0.1667, 0.3333, 0.434], ["N", 0.3333, 0.6667, 0.434], ["N", 0.3333, 0.1667, 0.434], ["N", 0.5, 0.5, 0.434], ["N", 0.6667, 0.8333, 0.434], ["N", 0.5, 0.0, 0.434], ["N", 0.6667, 0.3333, 0.434], ["N", 0.8333, 0.6667, 0.434], ["N", 0.8333, 0.1667, 0.434], ["Ga", 0.0, 0.5, 0.3907], ["Ga", 0.1667, 0.8333, 0.3907], ["Ga", 0.0, 0.0, 0.3907], ["Ga", 0.1667, 0.3333, 0.3907], ["Ga", 0.3333, 0.6667, 0.3907], ["Ga", 0.3333, 0.1667, 0.3907], ["Ga", 0.5, 0.5, 0.3907], ["Ga", 0.6667, 0.8333, 0.3907], ["Ga", 0.5, 0.0, 0.3907], ["Ga", 0.6667, 0.3333, 0.3907], ["Ga", 0.8333, 0.6667, 0.3907], ["Ga", 0.8333, 0.1667, 0.3907], ["N", 0.1667, 0.6667, 0.3765], ["N", 0.3333, 1.0, 0.3765], ["N", 0.1667, 0.1667, 0.3765], ["N", 0.3333, 0.5, 0.3765], ["N", 0.5, 0.8333, 0.3765], ["N", 0.5, 0.3333, 0.3765], ["N", 0.6667, 0.6667, 0.3765], ["N", 0.8333, 1.0, 0.3765], ["N", 0.6667, 0.1667, 0.3765], ["N", 0.8333, 0.5, 0.3765], ["N", 0.0, 0.8333, 0.3765], ["N", 1.0, 0.3333, 0.3765], ["H", 0.3333, 1.0, 0.354], ["H", 0.1667, 0.1667, 0.354], ["H", 0.3333, 0.5, 0.354], ["H", 0.5, 0.8333, 0.354], ["H", 0.6667, 0.6667, 0.354], ["H", 0.6667, 0.1667, 0.354], ["H", 0.8333, 0.5, 0.354], ["H", 0.0, 0.8333, 0.354], ["H", 1.0, 0.3333, 0.354], ["Ga", 0.9985, 0.498, 0.0042], ["Ga", 0.1646, 0.8294, 0.9988], ["Ga", 0.0011, 0.003, 0.0003], ["Ga", 0.163, 0.3287, 1.0], ["Ga", 0.3345, 0.6648, 0.9992], ["Ga", 0.3288, 0.1673, 0.0015], ["Ga", 0.4983, 0.4938, 1.0], ["Ga", 0.6763, 0.8315, 0.9991], ["Ga", 0.4967, 0.999, 0.9987], ["Ga", 0.6645, 0.3271, 0.0043], ["Ga", 0.8314, 0.6591, 0.9981], ["Ga", 0.8208, 0.1534, 0.9986], ["N", 0.17, 0.6664, 0.0146], ["N", 0.3292, 0.998, 0.0136], ["N", 0.1638, 0.1668, 0.0163], ["N", 0.3318, 0.4975, 0.0134], ["N", 0.5038, 0.832, 0.0116], ["N", 0.4992, 0.3312, 0.0153], ["N", 0.666, 0.6609, 0.0135], ["N", 0.8332, 0.997, 0.0147], ["N", 0.6611, 0.1589, 0.0158], ["N", 0.8314, 0.4982, 0.0156], ["N", 0.9968, 0.8297, 0.0122], ["N", 0.9922, 0.3243, 0.0133], ["Ga", 0.1683, 0.6679, 0.0577], ["Ga", 0.3331, 0.9998, 0.0569], ["Ga", 0.1662, 0.1667, 0.0582], ["Ga", 0.333, 0.4996, 0.057], ["Ga", 0.5012, 0.8337, 0.0563], ["Ga", 0.4994, 0.3332, 0.0581], ["Ga", 0.667, 0.6661, 0.0569], ["Ga", 0.8335, 0.9999, 0.0574], ["Ga", 0.6662, 0.1648, 0.058], ["Ga", 0.833, 0.5008, 0.0583], ["Ga", 0.9996, 0.833, 0.0564], ["Ga", 0.9986, 0.3305, 0.0571], ["N", 0.0, 0.5, 0.0716], ["N", 0.1667, 0.8333, 0.0716], ["N", 0.0, 0.0, 0.0716], ["N", 0.1667, 0.3333, 0.0716], ["N", 0.3333, 0.6667, 0.0716], ["N", 0.3333, 0.1667, 0.0716], ["N", 0.5, 0.5, 0.0716], ["N", 0.6667, 0.8333, 0.0716], ["N", 0.5, 0.0, 0.0716], ["N", 0.6667, 0.3333, 0.0716], ["N", 0.8333, 0.6667, 0.0716], ["N", 0.8333, 0.1667, 0.0716], ["Ga", 0.0, 0.5, 0.1149], ["Ga", 0.1667, 0.8333, 0.1149], ["Ga", 0.0, 0.0, 0.1149], ["Ga", 0.1667, 0.3333, 0.1149], ["Ga", 0.3333, 0.6667, 0.1149], ["Ga", 0.3333, 0.1667, 0.1149], ["Ga", 0.5, 0.5, 0.1149], ["Ga", 0.6667, 0.8333, 0.1149], ["Ga", 0.5, 0.0, 0.1149], ["Ga", 0.6667, 0.3333, 0.1149], ["Ga", 0.8333, 0.6667, 0.1149], ["Ga", 0.8333, 0.1667, 0.1149], ["N", 0.1667, 0.6667, 0.129], ["N", 0.3333, 1.0, 0.129], ["N", 0.1667, 0.1667, 0.129], ["N", 0.3333, 0.5, 0.129], ["N", 0.5, 0.8333, 0.129], ["N", 0.5, 0.3333, 0.129], ["N", 0.6667, 0.6667, 0.129], ["N", 0.8333, 1.0, 0.129], ["N", 0.6667, 0.1667, 0.129], ["N", 0.8333, 0.5, 0.129], ["N", 0.0, 0.8333, 0.129], ["N", 1.0, 0.3333, 0.129], ["Ga", 0.1667, 0.6667, 0.1723], ["Ga", 0.3333, 1.0, 0.1723], ["Ga", 0.1667, 0.1667, 0.1723], ["Ga", 0.3333, 0.5, 0.1723], ["Ga", 0.5, 0.8333, 0.1723], ["Ga", 0.5, 0.3333, 0.1723], ["Ga", 0.6667, 0.6667, 0.1723], ["Ga", 0.8333, 1.0, 0.1723], ["Ga", 0.6667, 0.1667, 0.1723], ["Ga", 0.8333, 0.5, 0.1723], ["Ga", 0.0, 0.8333, 0.1723], ["Ga", 1.0, 0.3333, 0.1723], ["N", 0.0, 0.5, 0.1864], ["N", 0.1667, 0.8333, 0.1864], ["N", 0.0, 0.0, 0.1864], ["N", 0.1667, 0.3333, 0.1864], ["N", 0.3333, 0.6667, 0.1864], ["N", 0.3333, 0.1667, 0.1864], ["N", 0.5, 0.5, 0.1864], ["N", 0.6667, 0.8333, 0.1864], ["N", 0.5, 0.0, 0.1864], ["N", 0.6667, 0.3333, 0.1864], ["N", 0.8333, 0.6667, 0.1864], ["N", 0.8333, 0.1667, 0.1864], ["Ga", 0.0, 0.5, 0.2297], ["Ga", 0.1667, 0.8333, 0.2297], ["Ga", 0.0, 0.0, 0.2297], ["Ga", 0.1667, 0.3333, 0.2297], ["Ga", 0.3333, 0.6667, 0.2297], ["Ga", 0.3333, 0.1667, 0.2297], ["Ga", 0.5, 0.5, 0.2297], ["Ga", 0.6667, 0.8333, 0.2297], ["Ga", 0.5, 0.0, 0.2297], ["Ga", 0.6667, 0.3333, 0.2297], ["Ga", 0.8333, 0.6667, 0.2297], ["Ga", 0.8333, 0.1667, 0.2297], ["N", 0.1667, 0.6667, 0.2439], ["N", 0.3333, 1.0, 0.2439], ["N", 0.1667, 0.1667, 0.2439], ["N", 0.3333, 0.5, 0.2439], ["N", 0.5, 0.8333, 0.2439], ["N", 0.5, 0.3333, 0.2439], ["N", 0.6667, 0.6667, 0.2439], ["N", 0.8333, 1.0, 0.2439], ["N", 0.6667, 0.1667, 0.2439], ["N", 0.8333, 0.5, 0.2439], ["N", 0.0, 0.8333, 0.2439], ["N", 1.0, 0.3333, 0.2439], ["H", 0.3333, 1.0, 0.2664], ["H", 0.1667, 0.1667, 0.2664], ["H", 0.3333, 0.5, 0.2664], ["H", 0.5, 0.8333, 0.2664], ["H", 0.6667, 0.6667, 0.2664], ["H", 0.6667, 0.1667, 0.2664], ["H", 0.8333, 0.5, 0.2664], ["H", 0.0, 0.8333, 0.2664], ["H", 1.0, 0.3333, 0.2664], ["O", 0.1565, 0.3382, 0.9579], ["O", 0.476, 0.7949, 0.7459], ["O", 0.7686, 0.4723, 0.827], ["O", 0.2532, 0.9461, 0.9131], ["O", 0.4528, 0.1329, 0.7629], ["O", 0.5023, 0.4151, 0.7609], ["O", 0.5075, 0.5705, 0.6574], ["O", 0.4441, 0.2728, 0.9158], ["Hf", 0.5366, 0.6612, 0.9331], ["O", 0.7895, 0.6373, 0.658], ["Be", 0.74, 0.9228, 0.8413], ["Be", 0.6363, 0.1436, 0.9483], ["O", 0.5889, 0.1374, 0.8189], ["Hf", 0.2902, 0.1219, 0.8906], ["Be", 0.9898, 0.0284, 0.9278], ["Hf", 0.8056, 0.4444, 0.9364], ["O", 0.1735, 0.5236, 0.8025], ["O", 0.778, 0.8052, 0.8394], ["Be", 0.1241, 0.3108, 0.688], ["Be", 0.0046, 0.8524, 0.7236], ["Be", 0.5546, 0.8863, 0.8894], ["O", 0.3133, 0.2202, 0.9641], ["Hf", 0.2271, 0.659, 0.8669], ["O", 0.4877, 0.3016, 0.8245], ["O", 0.0069, 0.507, 0.856], ["O", 0.7426, 0.0917, 0.9611], ["O", 0.0108, 0.0033, 0.6622], ["O", 0.8398, 0.2114, 0.8696], ["Be", 0.4308, 0.3323, 0.9451], ["O", 0.0247, 0.6473, 0.7902], ["O", 0.3102, 0.6506, 0.663], ["Be", 0.0806, 0.7073, 0.7581], ["Be", 0.0167, 0.3724, 0.7346], ["Hf", 0.5936, 0.3163, 0.7375], ["Be", 0.2307, 0.4485, 0.8264], ["Be", 0.6533, 0.6269, 0.6717], ["O", 0.4789, 0.0123, 0.9576], ["O", 0.5014, 0.4897, 0.9582], ["Hf", 0.1226, 0.4822, 0.9378], ["Be", 0.7464, 0.5063, 0.6821], ["O", 0.6814, 0.9378, 0.8708], ["O", 0.2218, 0.8318, 0.6604], ["O", 0.7061, 0.686, 0.91], ["O", 0.1717, 0.8181, 0.9582], ["O", 0.6507, 0.0043, 0.7057], ["O", 0.1926, 0.3861, 0.6591], ["Be", 0.8858, 0.5444, 0.7347], ["Be", 0.989, 0.2506, 0.8108], ["O", 0.7605, 0.9821, 0.7561], ["O", 0.1432, 0.2032, 0.7052], ["Be", 0.1469, 0.6504, 0.8069], ["O", 0.7224, 0.8221, 0.9585], ["O", 0.0332, 0.9438, 0.7548], ["Be", 0.7026, 0.5725, 0.8853], ["Hf", 0.8552, 0.3242, 0.6838], ["Be", 0.4381, 0.5429, 0.8699], ["O", 0.0013, 0.4824, 0.6572], ["O", 0.7584, 0.5176, 0.7603], ["Hf", 0.2413, 0.0096, 0.768], ["O", 0.6685, 0.5735, 0.7024], ["Be", 0.1858, 0.8921, 0.8343], ["Be", 0.5731, 0.2694, 0.8993], ["O", 0.3197, 0.3904, 0.811], ["O", 0.135, 0.3567, 0.7518], ["O", 0.9721, 0.1424, 0.788], ["Be", 0.7567, 0.0736, 0.7298], ["O", 0.803, 0.1491, 0.6601], ["O", 0.8539, 0.0251, 0.9154], ["Hf", 0.0311, 0.121, 0.7471], ["O", 0.3223, 0.5588, 0.8519], ["O", 0.2445, 0.2098, 0.8553], ["O", 0.7366, 0.0121, 0.816], ["O", 0.2108, 0.7623, 0.8325], ["O", 0.8643, 0.8475, 0.7089], ["Be", 0.3432, 0.2863, 0.829], ["O", 0.6412, 0.699, 0.748], ["Be", 0.2267, 0.8904, 0.6916], ["Be", 0.145, 0.5041, 0.6702], ["Be", 0.5706, 0.1625, 0.7861], ["O", 0.9556, 0.0503, 0.8624], ["O", 0.1795, 0.6455, 0.9104], ["Be", 0.8675, 0.8996, 0.6772], ["O", 0.3102, 0.1435, 0.6641], ["O", 0.2334, 0.9966, 0.8094], ["O", 0.6712, 0.2098, 0.9155], ["Be", 0.5186, 0.0157, 0.6966], ["Be", 0.6609, 0.6599, 0.8328], ["O", 0.9974, 0.51, 0.9634], ["O", 0.7878, 0.4314, 0.7101], ["Be", 0.3893, 0.5687, 0.6764], ["O", 0.6711, 0.3042, 0.964], ["Be", 0.8195, 0.7476, 0.9367], ["O", 0.7204, 0.8677, 0.662], ["O", 0.5817, 0.549, 0.8585], ["O", 0.4095, 0.5547, 0.9024], ["O", 0.2313, 0.1898, 0.7593], ["Be", 0.3529, 0.815, 0.6713], ["O", 0.9903, 0.7036, 0.7312], ["O", 0.5119, 0.9512, 0.6606], ["O", 0.3838, 0.5503, 0.7104], ["O", 0.9699, 0.47, 0.7499], ["O", 0.8739, 0.2912, 0.8155], ["Be", 0.8117, 0.2524, 0.8998], ["Be", 0.954, 0.3422, 0.8504], ["Be", 0.1688, 0.192, 0.9495], ["O", 0.2414, 0.8242, 0.7574], ["O", 0.119, 0.9173, 0.8624], ["Be", 0.1543, 0.0738, 0.683], ["Be", 0.8838, 0.5427, 0.8523], ["Be", 0.2196, 0.4761, 0.775], ["O", 0.0819, 0.3087, 0.8392], ["O", 0.9723, 0.8606, 0.9216], ["Be", 0.8144, 0.0343, 0.7877], ["O", 0.7138, 0.3668, 0.6605], ["Hf", 0.9274, 0.8537, 0.8741], ["Be", 0.7353, 0.7098, 0.7205], ["Be", 0.6791, 0.9867, 0.6725], ["O", 0.3579, 0.8779, 0.7049], ["O", 0.7034, 0.2634, 0.768], ["O", 0.1462, 0.1432, 0.9151], ["O", 0.8235, 0.6271, 0.9565], ["O", 0.8633, 0.6496, 0.8705], ["Be", 0.1188, 0.876, 0.9329], ["Be", 0.7342, 0.9665, 0.9399], ["O", 0.562, 0.8633, 0.9241], ["Hf", 0.3501, 0.8443, 0.9304], ["O", 0.6063, 0.5722, 0.8033], ["O", 0.0296, 0.0566, 0.9619], ["O", 0.6978, 0.4393, 0.9005], ["Be", 0.0929, 0.1838, 0.8542], ["O", 0.4365, 0.3095, 0.7094], ["O", 0.5372, 0.1637, 0.7015], ["O", 0.1517, 0.9584, 0.7053], ["Be", 0.6133, 0.4503, 0.8264], ["O", 0.0704, 0.4116, 0.6998], ["Be", 0.4291, 0.2, 0.688], ["Be", 0.7293, 0.1445, 0.8262], ["Be", 0.5163, 0.1922, 0.8394], ["Hf", 0.3304, 0.3701, 0.7347], ["Be", 0.8359, 0.0616, 0.8818], ["Be", 0.3617, 0.8313, 0.7378], ["Be", 0.4441, 0.4793, 0.79], ["Be", 0.6297, 0.8359, 0.7514], ["O", 0.891, 0.2115, 0.7248], ["Hf", 0.858, 0.4422, 0.7891], ["O", 0.3963, 0.8327, 0.8847], ["O", 0.3756, 0.5391, 0.7662], ["O", 0.4815, 0.1665, 0.8722], ["O", 0.3319, 0.661, 0.9566], ["Be", 0.6494, 0.5711, 0.7681], ["O", 0.9356, 0.3795, 0.9162], ["Be", 0.4521, 0.6446, 0.7397]]}, "structure_after_r2scan": {"lattice_angstrom": [[9.567, 5.524, 0.0], [-9.567, 5.524, 0.0], [0.0, 0.0, 45.223]], "sites_fractional": [["Ga", 0.9991, 0.5002, 0.6171], ["Ga", 0.172, 0.8341, 0.6218], ["Ga", 0.0033, 0.0029, 0.6213], ["Ga", 0.1685, 0.3359, 0.6191], ["Ga", 0.3335, 0.665, 0.6196], ["Ga", 0.3323, 0.1662, 0.6232], ["Ga", 0.5012, 0.5084, 0.6192], ["Ga", 0.674, 0.8361, 0.6212], ["Ga", 0.5023, 0.9985, 0.6207], ["Ga", 0.6726, 0.3383, 0.621], ["Ga", 0.8328, 0.664, 0.6191], ["Ga", 0.8328, 0.1656, 0.6189], ["N", 0.1692, 0.668, 0.6057], ["N", 0.3372, 0.0032, 0.6071], ["N", 0.1695, 0.1687, 0.6069], ["N", 0.3335, 0.5014, 0.6049], ["N", 0.5031, 0.831, 0.6067], ["N", 0.5009, 0.3363, 0.6088], ["N", 0.67, 0.6714, 0.605], ["N", 0.8377, 0.0019, 0.6057], ["N", 0.6652, 0.1674, 0.6063], ["N", 0.8348, 0.5011, 0.6043], ["N", 0.0041, 0.8341, 0.6078], ["N", 0.9995, 0.3311, 0.6052], ["Ga", 0.1675, 0.6676, 0.5628], ["Ga", 0.3341, 0.0008, 0.5638], ["Ga", 0.1672, 0.1667, 0.5635], ["Ga", 0.3334, 0.5005, 0.5623], ["Ga", 0.5009, 0.8329, 0.5634], ["Ga", 0.4998, 0.3332, 0.5642], ["Ga", 0.6672, 0.668, 0.5626], ["Ga", 0.834, 0.9999, 0.563], ["Ga", 0.666, 0.1668, 0.5632], ["Ga", 0.833, 0.5001, 0.5621], ["Ga", 0.0009, 0.8335, 0.5638], ["Ga", 0.9998, 0.3325, 0.5624], ["N", 0.0, 0.5, 0.5488], ["N", 0.1667, 0.8333, 0.5488], ["N", 0.0, 0.0, 0.5488], ["N", 0.1667, 0.3333, 0.5488], ["N", 0.3333, 0.6667, 0.5488], ["N", 0.3333, 0.1667, 0.5488], ["N", 0.5, 0.5, 0.5488], ["N", 0.6667, 0.8333, 0.5488], ["N", 0.5, 0.0, 0.5488], ["N", 0.6667, 0.3333, 0.5488], ["N", 0.8333, 0.6667, 0.5488], ["N", 0.8333, 0.1667, 0.5488], ["Ga", 0.0, 0.5, 0.5056], ["Ga", 0.1667, 0.8333, 0.5056], ["Ga", 0.0, 0.0, 0.5056], ["Ga", 0.1667, 0.3333, 0.5056], ["Ga", 0.3333, 0.6667, 0.5056], ["Ga", 0.3333, 0.1667, 0.5056], ["Ga", 0.5, 0.5, 0.5056], ["Ga", 0.6667, 0.8333, 0.5056], ["Ga", 0.5, 0.0, 0.5056], ["Ga", 0.6667, 0.3333, 0.5056], ["Ga", 0.8333, 0.6667, 0.5056], ["Ga", 0.8333, 0.1667, 0.5056], ["N", 0.1667, 0.6667, 0.4914], ["N", 0.3333, 1.0, 0.4914], ["N", 0.1667, 0.1667, 0.4914], ["N", 0.3333, 0.5, 0.4914], ["N", 0.5, 0.8333, 0.4914], ["N", 0.5, 0.3333, 0.4914], ["N", 0.6667, 0.6667, 0.4914], ["N", 0.8333, 1.0, 0.4914], ["N", 0.6667, 0.1667, 0.4914], ["N", 0.8333, 0.5, 0.4914], ["N", 0.0, 0.8333, 0.4914], ["N", 1.0, 0.3333, 0.4914], ["Ga", 0.1667, 0.6667, 0.4481], ["Ga", 0.3333, 1.0, 0.4481], ["Ga", 0.1667, 0.1667, 0.4481], ["Ga", 0.3333, 0.5, 0.4481], ["Ga", 0.5, 0.8333, 0.4481], ["Ga", 0.5, 0.3333, 0.4481], ["Ga", 0.6667, 0.6667, 0.4481], ["Ga", 0.8333, 1.0, 0.4481], ["Ga", 0.6667, 0.1667, 0.4481], ["Ga", 0.8333, 0.5, 0.4481], ["Ga", 0.0, 0.8333, 0.4481], ["Ga", 1.0, 0.3333, 0.4481], ["N", 0.0, 0.5, 0.434], ["N", 0.1667, 0.8333, 0.434], ["N", 0.0, 0.0, 0.434], ["N", 0.1667, 0.3333, 0.434], ["N", 0.3333, 0.6667, 0.434], ["N", 0.3333, 0.1667, 0.434], ["N", 0.5, 0.5, 0.434], ["N", 0.6667, 0.8333, 0.434], ["N", 0.5, 0.0, 0.434], ["N", 0.6667, 0.3333, 0.434], ["N", 0.8333, 0.6667, 0.434], ["N", 0.8333, 0.1667, 0.434], ["Ga", 0.0, 0.5, 0.3907], ["Ga", 0.1667, 0.8333, 0.3907], ["Ga", 0.0, 0.0, 0.3907], ["Ga", 0.1667, 0.3333, 0.3907], ["Ga", 0.3333, 0.6667, 0.3907], ["Ga", 0.3333, 0.1667, 0.3907], ["Ga", 0.5, 0.5, 0.3907], ["Ga", 0.6667, 0.8333, 0.3907], ["Ga", 0.5, 0.0, 0.3907], ["Ga", 0.6667, 0.3333, 0.3907], ["Ga", 0.8333, 0.6667, 0.3907], ["Ga", 0.8333, 0.1667, 0.3907], ["N", 0.1667, 0.6667, 0.3765], ["N", 0.3333, 1.0, 0.3765], ["N", 0.1667, 0.1667, 0.3765], ["N", 0.3333, 0.5, 0.3765], ["N", 0.5, 0.8333, 0.3765], ["N", 0.5, 0.3333, 0.3765], ["N", 0.6667, 0.6667, 0.3765], ["N", 0.8333, 1.0, 0.3765], ["N", 0.6667, 0.1667, 0.3765], ["N", 0.8333, 0.5, 0.3765], ["N", 0.0, 0.8333, 0.3765], ["N", 1.0, 0.3333, 0.3765], ["H", 0.3333, 1.0, 0.354], ["H", 0.1667, 0.1667, 0.354], ["H", 0.3333, 0.5, 0.354], ["H", 0.5, 0.8333, 0.354], ["H", 0.6667, 0.6667, 0.354], ["H", 0.6667, 0.1667, 0.354], ["H", 0.8333, 0.5, 0.354], ["H", 0.0, 0.8333, 0.354], ["H", 1.0, 0.3333, 0.354], ["Ga", 0.9984, 0.5004, 0.0043], ["Ga", 0.1643, 0.8313, 0.9989], ["Ga", 0.0012, 0.0057, 0.0003], ["Ga", 0.163, 0.3312, 0.9999], ["Ga", 0.3342, 0.667, 0.9993], ["Ga", 0.3283, 0.1696, 0.0012], ["Ga", 0.498, 0.496, 0.0], ["Ga", 0.6759, 0.8335, 0.9991], ["Ga", 0.4965, 0.0015, 0.9988], ["Ga", 0.6652, 0.3293, 0.0043], ["Ga", 0.8312, 0.6618, 0.9984], ["Ga", 0.8213, 0.1553, 0.9981], ["N", 0.17, 0.6687, 0.0148], ["N", 0.3291, 0.0004, 0.0135], ["N", 0.1639, 0.1692, 0.0164], ["N", 0.3318, 0.4995, 0.0135], ["N", 0.5037, 0.8343, 0.0118], ["N", 0.4994, 0.333, 0.0152], ["N", 0.6658, 0.6629, 0.0136], ["N", 0.8328, 0.999, 0.0147], ["N", 0.6618, 0.1607, 0.0157], ["N", 0.8315, 0.5005, 0.0157], ["N", 0.9968, 0.8321, 0.0123], ["N", 0.992, 0.3265, 0.0133], ["Ga", 0.1684, 0.6682, 0.0577], ["Ga", 0.333, 0.0002, 0.0569], ["Ga", 0.1662, 0.1671, 0.0582], ["Ga", 0.333, 0.4998, 0.057], ["Ga", 0.5011, 0.8339, 0.0563], ["Ga", 0.4993, 0.3334, 0.0579], ["Ga", 0.6669, 0.6663, 0.0569], ["Ga", 0.8334, 0.0002, 0.0573], ["Ga", 0.6663, 0.1649, 0.0579], ["Ga", 0.8329, 0.501, 0.0583], ["Ga", 0.9996, 0.8333, 0.0564], ["Ga", 0.9984, 0.3306, 0.057], ["N", 0.0, 0.5, 0.0716], ["N", 0.1667, 0.8333, 0.0716], ["N", 0.0, 0.0, 0.0716], ["N", 0.1667, 0.3333, 0.0716], ["N", 0.3333, 0.6667, 0.0716], ["N", 0.3333, 0.1667, 0.0716], ["N", 0.5, 0.5, 0.0716], ["N", 0.6667, 0.8333, 0.0716], ["N", 0.5, 0.0, 0.0716], ["N", 0.6667, 0.3333, 0.0716], ["N", 0.8333, 0.6667, 0.0716], ["N", 0.8333, 0.1667, 0.0716], ["Ga", 0.0, 0.5, 0.1149], ["Ga", 0.1667, 0.8333, 0.1149], ["Ga", 0.0, 0.0, 0.1149], ["Ga", 0.1667, 0.3333, 0.1149], ["Ga", 0.3333, 0.6667, 0.1149], ["Ga", 0.3333, 0.1667, 0.1149], ["Ga", 0.5, 0.5, 0.1149], ["Ga", 0.6667, 0.8333, 0.1149], ["Ga", 0.5, 0.0, 0.1149], ["Ga", 0.6667, 0.3333, 0.1149], ["Ga", 0.8333, 0.6667, 0.1149], ["Ga", 0.8333, 0.1667, 0.1149], ["N", 0.1667, 0.6667, 0.129], ["N", 0.3333, 1.0, 0.129], ["N", 0.1667, 0.1667, 0.129], ["N", 0.3333, 0.5, 0.129], ["N", 0.5, 0.8333, 0.129], ["N", 0.5, 0.3333, 0.129], ["N", 0.6667, 0.6667, 0.129], ["N", 0.8333, 1.0, 0.129], ["N", 0.6667, 0.1667, 0.129], ["N", 0.8333, 0.5, 0.129], ["N", 0.0, 0.8333, 0.129], ["N", 1.0, 0.3333, 0.129], ["Ga", 0.1667, 0.6667, 0.1723], ["Ga", 0.3333, 1.0, 0.1723], ["Ga", 0.1667, 0.1667, 0.1723], ["Ga", 0.3333, 0.5, 0.1723], ["Ga", 0.5, 0.8333, 0.1723], ["Ga", 0.5, 0.3333, 0.1723], ["Ga", 0.6667, 0.6667, 0.1723], ["Ga", 0.8333, 1.0, 0.1723], ["Ga", 0.6667, 0.1667, 0.1723], ["Ga", 0.8333, 0.5, 0.1723], ["Ga", 0.0, 0.8333, 0.1723], ["Ga", 1.0, 0.3333, 0.1723], ["N", 0.0, 0.5, 0.1864], ["N", 0.1667, 0.8333, 0.1864], ["N", 0.0, 0.0, 0.1864], ["N", 0.1667, 0.3333, 0.1864], ["N", 0.3333, 0.6667, 0.1864], ["N", 0.3333, 0.1667, 0.1864], ["N", 0.5, 0.5, 0.1864], ["N", 0.6667, 0.8333, 0.1864], ["N", 0.5, 0.0, 0.1864], ["N", 0.6667, 0.3333, 0.1864], ["N", 0.8333, 0.6667, 0.1864], ["N", 0.8333, 0.1667, 0.1864], ["Ga", 0.0, 0.5, 0.2297], ["Ga", 0.1667, 0.8333, 0.2297], ["Ga", 0.0, 0.0, 0.2297], ["Ga", 0.1667, 0.3333, 0.2297], ["Ga", 0.3333, 0.6667, 0.2297], ["Ga", 0.3333, 0.1667, 0.2297], ["Ga", 0.5, 0.5, 0.2297], ["Ga", 0.6667, 0.8333, 0.2297], ["Ga", 0.5, 0.0, 0.2297], ["Ga", 0.6667, 0.3333, 0.2297], ["Ga", 0.8333, 0.6667, 0.2297], ["Ga", 0.8333, 0.1667, 0.2297], ["N", 0.1667, 0.6667, 0.2439], ["N", 0.3333, 1.0, 0.2439], ["N", 0.1667, 0.1667, 0.2439], ["N", 0.3333, 0.5, 0.2439], ["N", 0.5, 0.8333, 0.2439], ["N", 0.5, 0.3333, 0.2439], ["N", 0.6667, 0.6667, 0.2439], ["N", 0.8333, 1.0, 0.2439], ["N", 0.6667, 0.1667, 0.2439], ["N", 0.8333, 0.5, 0.2439], ["N", 0.0, 0.8333, 0.2439], ["N", 1.0, 0.3333, 0.2439], ["H", 0.3333, 1.0, 0.2664], ["H", 0.1667, 0.1667, 0.2664], ["H", 0.3333, 0.5, 0.2664], ["H", 0.5, 0.8333, 0.2664], ["H", 0.6667, 0.6667, 0.2664], ["H", 0.6667, 0.1667, 0.2664], ["H", 0.8333, 0.5, 0.2664], ["H", 0.0, 0.8333, 0.2664], ["H", 1.0, 0.3333, 0.2664], ["O", 0.1566, 0.3457, 0.958], ["O", 0.4806, 0.8048, 0.746], ["O", 0.7663, 0.4806, 0.8272], ["O", 0.2548, 0.9543, 0.9134], ["O", 0.4485, 0.1406, 0.7618], ["O", 0.5019, 0.4233, 0.761], ["O", 0.5075, 0.57, 0.658], ["O", 0.4442, 0.2787, 0.916], ["Hf", 0.537, 0.6665, 0.933], ["O", 0.7856, 0.6319, 0.6581], ["Be", 0.7337, 0.9306, 0.8408], ["Be", 0.6385, 0.1489, 0.9481], ["O", 0.5808, 0.1419, 0.8177], ["Hf", 0.2889, 0.1288, 0.8903], ["Be", 0.9908, 0.0317, 0.9283], ["Hf", 0.8052, 0.452, 0.9364], ["O", 0.1752, 0.5368, 0.8029], ["O", 0.7726, 0.814, 0.8401], ["Be", 0.1221, 0.312, 0.6881], ["Be", 0.0038, 0.8565, 0.7231], ["Be", 0.555, 0.8959, 0.8894], ["O", 0.3118, 0.2268, 0.9643], ["Hf", 0.2254, 0.6684, 0.8668], ["O", 0.4852, 0.3099, 0.8244], ["O", 0.0035, 0.514, 0.8562], ["O", 0.7462, 0.0972, 0.9603], ["O", 0.0067, 0.0063, 0.6622], ["O", 0.8512, 0.2235, 0.8718], ["Be", 0.4295, 0.3382, 0.9451], ["O", 0.0224, 0.6565, 0.7903], ["O", 0.313, 0.6533, 0.6631], ["Be", 0.0815, 0.7149, 0.7582], ["Be", 0.0191, 0.3819, 0.735], ["Hf", 0.5922, 0.3266, 0.7365], ["Be", 0.2291, 0.4581, 0.8268], ["Be", 0.6497, 0.6159, 0.6724], ["O", 0.4815, 0.0175, 0.9578], ["O", 0.502, 0.4952, 0.9584], ["Hf", 0.1227, 0.4902, 0.938], ["Be", 0.7497, 0.5037, 0.6817], ["O", 0.6804, 0.9534, 0.8702], ["O", 0.2198, 0.8315, 0.6607], ["O", 0.7084, 0.694, 0.91], ["O", 0.1732, 0.8244, 0.9584], ["O", 0.6511, 0.0149, 0.7056], ["O", 0.184, 0.3822, 0.6586], ["Be", 0.8875, 0.5502, 0.7346], ["Be", 0.9855, 0.258, 0.8109], ["O", 0.7659, 0.9901, 0.7552], ["O", 0.1369, 0.2037, 0.7056], ["Be", 0.145, 0.6611, 0.8072], ["O", 0.7225, 0.826, 0.9587], ["O", 0.0313, 0.9499, 0.7541], ["Be", 0.7038, 0.5806, 0.8853], ["Hf", 0.8596, 0.3267, 0.6843], ["Be", 0.4368, 0.5481, 0.8698], ["O", 0.0033, 0.4854, 0.6574], ["O", 0.7593, 0.5276, 0.7598], ["Hf", 0.2398, 0.0173, 0.7682], ["O", 0.6672, 0.5675, 0.7032], ["Be", 0.1812, 0.9014, 0.8348], ["Be", 0.5721, 0.2757, 0.8992], ["O", 0.3189, 0.401, 0.8113], ["O", 0.1346, 0.3653, 0.7527], ["O", 0.9707, 0.1485, 0.7887], ["Be", 0.7571, 0.0825, 0.7297], ["O", 0.8051, 0.153, 0.6599], ["O", 0.8537, 0.0214, 0.9145], ["Hf", 0.0292, 0.1272, 0.7475], ["O", 0.3196, 0.566, 0.8528], ["O", 0.2434, 0.2207, 0.8556], ["O", 0.7286, 0.0147, 0.8144], ["O", 0.2063, 0.7721, 0.833], ["O", 0.8605, 0.8445, 0.7081], ["Be", 0.3411, 0.2954, 0.829], ["O", 0.643, 0.705, 0.7477], ["Be", 0.2232, 0.8898, 0.692], ["Be", 0.1465, 0.5049, 0.6701], ["Be", 0.5641, 0.1724, 0.7852], ["O", 0.9553, 0.0592, 0.8616], ["O", 0.1794, 0.6524, 0.9105], ["Be", 0.8631, 0.9032, 0.6771], ["O", 0.3051, 0.1472, 0.664], ["O", 0.2294, 0.0055, 0.8097], ["O", 0.6701, 0.2149, 0.9153], ["Be", 0.5163, 0.0219, 0.6964], ["Be", 0.6596, 0.6684, 0.8329], ["O", 0.9994, 0.519, 0.9639], ["O", 0.7926, 0.4355, 0.7099], ["Be", 0.3991, 0.5828, 0.6775], ["O", 0.6752, 0.3094, 0.9641], ["Be", 0.8202, 0.7539, 0.9371], ["O", 0.7177, 0.8737, 0.6621], ["O", 0.5809, 0.5554, 0.8584], ["O", 0.412, 0.5567, 0.9026], ["O", 0.2285, 0.1966, 0.7601], ["Be", 0.3525, 0.8182, 0.6716], ["O", 0.9926, 0.7092, 0.7308], ["O", 0.5104, 0.9551, 0.6607], ["O", 0.3891, 0.5604, 0.711], ["O", 0.9704, 0.477, 0.7505], ["O", 0.8674, 0.295, 0.8155], ["Be", 0.8132, 0.2618, 0.9006], ["Be", 0.9529, 0.3496, 0.8511], ["Be", 0.1673, 0.1989, 0.9496], ["O", 0.2424, 0.831, 0.7579], ["O", 0.1163, 0.9276, 0.8633], ["Be", 0.1497, 0.0758, 0.6829], ["Be", 0.8816, 0.5512, 0.8525], ["Be", 0.2195, 0.4869, 0.7755], ["O", 0.0804, 0.3187, 0.8389], ["O", 0.9741, 0.8661, 0.9227], ["Be", 0.8147, 0.0382, 0.7873], ["O", 0.7155, 0.3653, 0.6606], ["Hf", 0.9227, 0.8641, 0.8751], ["Be", 0.7348, 0.7079, 0.7205], ["Be", 0.6778, 0.9922, 0.6724], ["O", 0.3567, 0.8807, 0.7051], ["O", 0.6986, 0.2736, 0.7678], ["O", 0.1455, 0.1483, 0.9155], ["O", 0.8231, 0.6325, 0.9568], ["O", 0.8632, 0.6606, 0.8703], ["Be", 0.1205, 0.8821, 0.933], ["Be", 0.7351, 0.9697, 0.9394], ["O", 0.5637, 0.8685, 0.9238], ["Hf", 0.3506, 0.8511, 0.9304], ["O", 0.6057, 0.5814, 0.8034], ["O", 0.0276, 0.0648, 0.9623], ["O", 0.6989, 0.4467, 0.9004], ["Be", 0.0917, 0.1931, 0.8536], ["O", 0.4276, 0.3119, 0.7097], ["O", 0.5299, 0.1676, 0.7013], ["O", 0.1498, 0.9614, 0.7048], ["Be", 0.6109, 0.4585, 0.827], ["O", 0.0759, 0.4184, 0.7004], ["Be", 0.4204, 0.2022, 0.6884], ["Be", 0.7205, 0.1477, 0.8221], ["Be", 0.5125, 0.199, 0.8389], ["Hf", 0.3285, 0.3772, 0.7357], ["Be", 0.8383, 0.0728, 0.8813], ["Be", 0.3636, 0.8387, 0.7384], ["Be", 0.444, 0.49, 0.7906], ["Be", 0.6343, 0.8436, 0.7508], ["O", 0.89, 0.2212, 0.7246], ["Hf", 0.8555, 0.4511, 0.7892], ["O", 0.396, 0.8405, 0.8849], ["O", 0.376, 0.5495, 0.7667], ["O", 0.4802, 0.1743, 0.8718], ["O", 0.3321, 0.6666, 0.9569], ["Be", 0.6493, 0.5788, 0.7684], ["O", 0.9359, 0.3883, 0.9171], ["Be", 0.4538, 0.6533, 0.7403]]}, "definitions": "The barrier for holes is the channel's valence edge less the insulator's, and that for electrons is the insulator's conduction edge less the channel's. By our own rule, the glass's valence edge passes over one filled level for every 20 anions, which in oxides usually puts it 0.2 to 0.7 eV under the highest, and with nitrogen can put it further. Its conduction edge passes over up to as many empty levels that are spread over fewer than ten atoms.", "run_times": ["r²SCAN and HSE06 on the channel's crystal (4 atoms): 11 s on 16 vCPUs (Intel Xeon).", "melt, quench and vibrations of the glass with PET-MAD, 6 runs (132 atoms): 2,787 to 2,950 s each on 4 vCPUs (AMD EPYC).", "r²SCAN relaxation of the glass in the DFT code, 6 runs (132 atoms): 144 to 952 s each on 16 vCPUs (AMD EPYC, Intel Xeon).", "levels of the glass in the DFT code, once with HSE06 and twice with dielectric-dependent PBE0, 6 runs (132 atoms): 293 to 838 s each on 16 vCPUs (AMD EPYC, Intel Xeon).", "melt and quench of the insulator on the channel with PET-MAD, 10 runs (320 atoms): 1,112 to 2,140 s each on 16 vCPUs (AMD EPYC, Intel Xeon).", "r²SCAN relaxation of the stack in the DFT code, 10 runs (410 atoms): 346 to 1,168 s each on 16 vCPUs (AMD EPYC, Intel Xeon)."]}